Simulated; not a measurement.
{"formula": "MnGeAs2", "space_group": "I-42d", "property": "relaxed structure and ground state", "method": {"name": "PBEsol", "program": "dft", "in_general": "The crystal is relaxed with density functional theory in a plane-wave PAW code, using PBEsol, a GGA functional, with spin. DFT starts from a learned potential's guess (PET-MAD or PET-OMat) where that lies near the starting structure, and from the starting structure too where the guess goes far. A few collinear magnetic orders are tried wherever a moment survives, and the relaxation keeps the starting symmetry unless such an order lowers it. All this is at 0 K, for perfectly ordered crystals, without zero-point energy, spin–orbit coupling, a Hubbard U or long-range dispersion forces."}, "values": {"volume_Å3_per_atom": 22.4, "density_g_per_cm3": 5.14, "formation_energy_eV_per_atom": 0.116, "band_gap_eV": 0.4, "least_direct_gap_eV": 0.65, "magnetic_order": "antiferromagnetic", "net_spin_moment_μB_per_formula_unit": 0.0, "largest_atomic_spin_moment_μB": 3.55}, "structure": {"cell": {"a": 5.73, "c": 10.916}, "sites": [["Mn", "4a", 0, 0, 0], ["Ge", "4b", 0, 0, 0.5], ["As", "8d", 0.2496, 0.25, 0.125]], "relaxed_in": "PBEsol", "starting_structure": "a calculated one from the Alexandria database", "before_relaxation": {"space_group": "I-42d", "cell": {"a": 5.791, "c": 11.388}, "sites": [["Mn", "4a", 0, 0, 0], ["Ge", "4b", 0, 0, 0.5], ["As", "8d", 0.2445, 0.25, 0.125]]}}, "notes_on_the_results": {"notes": ["Relaxed MnGeAs₂: space group I-42d, 8 atoms in the primitive cell, 22.40 Å³ per atom, 5.14 g/cm³", "Neighbours: Mn has 4 As at 2.44 Å [MnAs₄ tetrahedron]. Ge has 4 As at 2.44 Å [GeAs₄ tetrahedron]. As has 2 Mn at 2.44 Å and 2 Ge at 2.44 Å. The shortest Mn–Mn distance is 3.96 Å, Mn–Ge 3.96 Å and Ge–Ge 3.96 Å.", "Formation energy: 0.116 eV per atom, from α-Mn (space group I-43m, taken as ferrimagnetic, unlike the real metal), Ge (space group Fd-3m) and grey As (space group R-3m).", "Magnetism: antiferromagnetic, with no net moment. Spins are opposed in all of the Mn–Mn pairs at 3.96 Å and in none at 5.73 Å. The spins form alternating (001) layers, 2.7 Å apart. The moments within atomic spheres, whose radii are about 0.4 of each atom's shortest bond and so grow with it, are Mn ±3.55 μB.", "This is the lowest state found from six collinear starts. On the structure relaxed from parallel spins, rougher runs with fewer k-points give the states these energies in meV per Mn, by the share of Mn–Mn pairs that are opposed: this order (all at 3.98 Å and none at 5.67 Å), −108; 3/4 at 3.98 Å and half at 5.67 Å, −77; half at 3.98 Å and none at 5.67 Å, −27; half at 3.98 Å and all at 5.67 Å, −18.7; parallel, 0. With each relaxed and with the full k-points, this state lies 160 meV per Mn below parallel spins. The list leaves out further states, from −0.7 up. In the list, the states at −77, −27, −18.7 and 0 are metals.", "Band gap (PBEsol): 0.40 eV, indirect, from the zone-boundary point k = (0.5, 0.5, 0.5) to the zone-boundary point k = (0, 0, 1). The least direct gap is 0.65 eV, at a point near k = (0, 0, 0.44). Here k is in the reciprocal axes of the conventional cell."]}, "run_times": {"this_calculation": ["The learned potential PET-OMat, first guess at the structure, which DFT may not use (8 atoms): 14 s on 4 vCPUs (AMD EPYC).", "PBEsol single point, 7 runs (spin-polarised): from 8 s (8 atoms, 200 k-points, light settings) to 21 s (8 atoms, 600 k-points) on 4 vCPUs (AMD EPYC), summing to 86 s.", "PBEsol single point, 3 runs (16 atoms, 128 k-points, spin-polarised, light settings): 9 to 10 s each on 16 vCPUs (AMD EPYC), summing to 28 s.", "PBEsol relaxation, 2 runs (8 atoms, spin-polarised): 15 s (5×5×5 k-mesh, 6 steps) and 41 s (200 k-points, 7 steps) on 4 vCPUs (AMD EPYC).", "PBEsol single point with band energies, 3 runs (8 atoms, 200 k-points, spin-polarised): from 13 s (bands at 6 k-points) to 29 s (bands at 97 k-points) on 4 vCPUs (AMD EPYC), summing to 60 s.", "Together these used 22 vCPU-minutes."]}}